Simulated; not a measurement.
{"formula": "Y3Al11", "space_group": "Immm", "property": "electric field gradients and quadrupole couplings", "method": {"name": "r²SCAN", "program": "dft", "known_error": "In our tests on 74 crystals, 83 quadrupole couplings of various elements lay typically 10% from the measured ones, and within 25% four times in five, though small ones can be far off."}, "notes": ["The gradients are for atoms at rest. Vzz is the tensor's principal value of largest size. A coupling is the size of eQVzz/h, for the isotope's tabulated quadrupole moment Q (Stone, IAEA, INDC(NDS)-0833, 2021). A site's number counts its element's sites in the structure's order."], "caution": "Some of these results are doubtful; see the notes after them.", "structure": {"cell": {"a": 4.336, "b": 9.789, "c": 12.728}, "sites": [["Y", "2a", 0, 0, 0], ["Y", "4i", 0, 0, 0.3145], ["Al", "2d", 0.5, 0, 0.5], ["Al", "4h", 0, 0.2085, 0.5], ["Al", "8l", 0, 0.2757, 0.1339], ["Al", "8l", 0, 0.3683, 0.3347]], "relaxed_in": "r²SCAN", "starting_structure": "a calculated one from the Alexandria database"}, "values": {"sites": {"Y1": {"Vzz_1e21_V_per_m2": 2.13, "asymmetry": 0.07}, "Y2": {"Vzz_1e21_V_per_m2": -0.31, "asymmetry": 0.41}, "Al1": {"Vzz_1e21_V_per_m2": -1.47, "asymmetry": 0.68, "Vzz_axis": "along c", "isotope": "27Al", "quadrupole_coupling_size_MHz": 5.2, "highest_NQR_line_MHz": 1.45}, "Al2": {"Vzz_1e21_V_per_m2": 1.01, "asymmetry": 0.3, "Vzz_axis": "along a", "isotope": "27Al", "quadrupole_coupling_size_MHz": 3.58, "highest_NQR_line_MHz": 1.06}, "Al3": {"Vzz_1e21_V_per_m2": 1.38, "asymmetry": 0.72, "Vzz_axis": "at 74° to its shortest bond (to Al)", "isotope": "27Al", "quadrupole_coupling_size_MHz": 4.89, "highest_NQR_line_MHz": 1.35}, "Al4": {"Vzz_1e21_V_per_m2": 0.49, "asymmetry": 0.23, "Vzz_axis": "at 26° to its shortest bond (to Al)", "isotope": "27Al", "quadrupole_coupling_size_MHz": 1.73, "highest_NQR_line_MHz": 0.514}}}, "ground_state": {"method": "r²SCAN", "program": "dft", "energy_above_hull_meV_per_atom": 35, "magnetic_order": "none"}, "notes_on_the_results": {"notes": ["By Löwdin's projections, Al1's p orbital along the axis of Vzz holds 0.77 electrons, and the two across it 0.68 each on average; Al2's p orbital along the axis of Vzz holds 0.68 electrons, and the two across it 0.75 each on average; Al3's p orbital along the axis of Vzz holds 0.68 electrons, and the two across it 0.77 each on average. These counts move charge from anions to cations, so they compare only between sites with like neighbours, and to about 0.03 electron. In our tests an imbalance of under 0.2 electron followed the gradient poorly.", "At Y1 and Y2, a coarser mesh of k-points may change the gradient by up to a quarter, or by 0.04 × 10²¹ V/m² where it is small."]}, "run_times": {"this_property": ["r²SCAN single point with electric field gradients, 2 runs (14 atoms): 6 s (324 k-points) and 8 s (675 k-points) on 16 vCPUs (AMD EPYC).", "r²SCAN single point (14 atoms, 324 k-points): 8 s on 16 vCPUs (AMD EPYC).", "Together these used 5.9 vCPU-minutes."]}}